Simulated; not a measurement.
{"formula": "La5O2NS4", "space_group": "C2/m", "property": "point defect", "of": {"defect": "C on N's site"}, "method": {"name": "DD-RSH-CAM supercell at one k-point, with the atoms held where r²SCAN left them after a search in PBEsol, and corrected for its size", "program": "VASP 6.6.1, with our DFT code for the band gap and the permittivities, and pydefect 0.10.1 for the correction", "known_error": "Four deep acceptors' levels were 0.4 to 1.2 eV deeper than measured."}, "notes": ["Charges from +3 to −1 were calculated, in a supercell of 72 atoms whose images lie 10.0 Å apart. There, at one mean-value k-point, away from Γ, VASP relaxed 14 defect structures with PBEsol, and then, with r²SCAN, the best at each charge that the defect held. A relaxation stops, often at its first step in the second functional, once it is predicted to gain under 4 meV more in the first or 8 meV in the second, and that gain is counted. One that runs out of steps may have up to 50 meV left. The size correction (after Kumagai and Oba) uses a static permittivity of 19 to 21 by axis.", "In our tests on nine oxides of Zn, Cd or main-group metals, DD-RSH-CAM's gap was always wider than the measured one, by 0.7 eV on average. So this gap may be too wide, and levels may lie nearer one edge or both than is given.", "The remaining notes are on the crystal's structure and ground state.", "The gap in r²SCAN is typically 20 to 30% too narrow, by our tests."], "caution": "Some of these results are doubtful; see the notes after them.", "structure": {"cell": {"a": 15.784, "b": 4.097, "c": 16.79, "beta": 101.04}, "sites": [["La", "4i", 0.0165, 0, 0.1673], ["La", "4i", 0.0778, 0, 0.5933], ["La", "4i", 0.2667, 0, 0.2064], ["La", "4i", 0.3592, 0, 0.5859], ["La", "4i", 0.3756, 0, 0.9755], ["O", "4i", 0.1379, 0, 0.0964], ["O", "4i", 0.4966, 0, 0.0857], ["N", "4i", 0.0728, 0, 0.4504], ["S", "4i", 0.1785, 0, 0.9005], ["S", "4i", 0.2869, 0, 0.4058], ["S", "4i", 0.3424, 0, 0.7567], ["S", "4i", 0.453, 0, 0.2836]], "relaxed_in": "r²SCAN", "starting_structure": "a calculated one from the Materials Project"}, "values": {"host_band_gap_eV": 2.66, "stable_charges": [3, 2, 1, -1], "further_charges_may_be_stable": true, "transition_levels": [{"charges": "+3/+2", "above_valence_band_eV": 1.61, "below_conduction_band_eV": 1.06}, {"charges": "+2/+1", "above_valence_band_eV": 1.87, "below_conduction_band_eV": 0.79}, {"charges": "+1/-1", "above_valence_band_eV": 2.12, "below_conduction_band_eV": 0.55}]}, "ground_state": {"method": "r²SCAN", "program": "our DFT code", "energy_above_hull_meV_per_atom": 3, "magnetic_order": "none"}, "notes_on_the_results": {"notes": ["VASP then ran DD-RSH-CAM on five of the defect's structures and on the perfect cell, with the atoms held. Those are the states that were stable in r²SCAN or might become so, and the hybrid hasn't tested any other charge. The valence-band top is the perfect cell's highest level, moved by r²SCAN's step from its k-point to the true top, and the gap of 2.7 eV is DD-RSH-CAM's by our DFT code. DD-RSH-CAM's share of exact exchange falls from 100% at short range to 17% at long range, which is the inverse of the crystal's electronic permittivity, and is half way between at 0.4 Å.", "As the Fermi level rises through the gap, the defect's charge goes from +3 to +2, then +1, then −1. (+3/+2) lies 1.61 eV above the valence-band top and 1.06 eV below the conduction-band bottom. (+2/+1) lies 1.87 eV above the valence-band top and 0.79 eV below the conduction-band bottom. (+1/−1) lies 2.12 eV above the valence-band top and 0.55 eV below the conduction-band bottom. It takes more than one electron at once (negative U), and there the charge 0 lies 0.25 eV higher.", "Counting from the valence-band top, the study from r²SCAN's energies, in HSE06's gap of 2.3 eV, has (+3/+2) at 1.23 eV; (+2/+1) at 1.47 eV; (+1/−1) at 1.61 eV. That puts (+3/+2) 1.04 eV, (+2/+1) 0.80 eV and (+1/−1) 0.66 eV below HSE06's conduction-band bottom.", "At a charge of −1, it has 4 La at 2.37 to 2.45 Å, where N had 4 La at 2.35 to 2.44 Å. At a charge of +1, it has 1 N at 1.40 Å and 2 La at 2.39 Å, where N had 4 La at 2.35 to 2.44 Å, and lies 1.2 Å off the site, and one N atom has moved 0.9 Å towards the defect's site. At a charge of +2, with one unpaired electron and 47% of the atoms' spin on one N and one C, it has 1 N at 1.34 Å and 2 La at 2.45 Å, where N had 4 La at 2.35 to 2.44 Å, and lies 0.9 Å off the site, and one N atom has moved 1.2 Å towards the defect's site. At a charge of +3, it has 1 N at 1.30 Å and 2 La at 2.51 Å, where N had 4 La at 2.35 to 2.44 Å, and lies 0.8 Å off the site, and one N atom has moved 1.0 Å towards the defect's site.", "At a charge of +3 at least one starting structure didn't settle, or rearranged the whole cell, and is left out. Much of the conduction-band bottom lies on La, whose 4f levels r²SCAN misplaces, so the defect's levels are less sure than usual.", "No charge more positive than +3 was calculated, though it may reach one, so a level may be missing. Only the nearest neighbours are listed, so longer bonds may be left out."]}, "run_times": {"this_property": ["Our DFT code, r²SCAN DFPT permittivity and Born charges with their ground state (24 atoms, 40 k-points, 160-point k-mesh for the field's response in a reduced basis): 15 min on 16 vCPUs (Intel Xeon).", "Our DFT code, RPA@r²SCAN dielectric matrix at one q-point with its ground state (24 atoms, 3 k-points, 2,223 empty bands, 100 eV screening cutoff): 2.1 min on 16 vCPUs (AMD EPYC).", "Our DFT code, DD-RSH-CAM single point (24 atoms, 24 k-points): 3.4 min on 32 vCPUs (AMD EPYC).", "Our DFT code, DD-RSH-CAM's screened stand-in single point with band energies (24 atoms, 24 k-points, bands at 3 k-points): 4.9 min on 32 vCPUs (AMD EPYC).", "Our DFT code, r²SCAN single point (24 atoms, 24 k-points): 19 s on 4 vCPUs (Intel Xeon).", "Our DFT code, HSE06 single point with band energies (24 atoms, 24 k-points, bands at 3 k-points): 4.4 min on 32 vCPUs (Intel Xeon).", "Our DFT code, r²SCAN single point with band energies (24 atoms, 40 k-points, bands at 4 k-points): 13 s on 16 vCPUs (Intel Xeon).", "Our DFT code, r²SCAN DFPT Γ-point phonons, permittivity and Born charges with their ground state (24 atoms, 40 k-points, 160-point k-mesh for the field's response in a reduced basis): 66 min on 16 vCPUs (AMD EPYC).", "pydefect, finite-size charge corrections, 19 runs: 1 to 3 s each on 4 vCPUs, summing to 33 s.", "Its runs, timed or not, include those on the perfect crystal, and the semilocal search for the defect's structures."]}}